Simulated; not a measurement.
{"formula": "Sr2Pt6SiAs", "space_group": "R-3m", "property": "orbital make-up of the electronic states", "method": {"name": "r²SCAN, with Löwdin's projections of the states", "program": "our DFT code", "known_error": "In our tests on 61 crystals, our DFT code and VASP agreed within 0.05 eV on a centre and 1 point on a share nine times in ten, but another choice of orbitals often changes a share by 10 to 60% of itself, and typically moves a centre by 0.1 eV, or by 0.3 for an early metal's d and 0.7 for a metal's p."}, "notes": ["Our DFT code projects the states on free atoms' orbitals, made orthogonal by Löwdin's method, and our own script averages over energy, so counts and shares are approximate.", "A shell's centre is the mean energy of the middle 80% of its filled states, over all its element's atoms, and its marks are the means around their 10% and 90% points. Its count includes its share of the bonds, so a formally empty shell has one too.", "Energies are from the Fermi level, and states are counted down to −12 eV, or −17 for Si 3p, As 4s and As 4p. A shell may have gaps between its marks, so its centre is a mean and needn't be a level. Weight in a distant band can pull a mark far out, and the centre too.", "Densities of states are of both spins, and are converged to about 5%, except beside narrow peaks and in dips. Those at the Fermi level are averaged over about 0.1 eV, so beside a steep edge they take in its tail.", "The rest of the states lies in shells that aren't named, such as most elements' outer s, or in no orbital, as between the atoms. Most metals' empty p shells aren't projected on, so their neighbours' counts and shares take in part of that weight.", "The empty d shell of Sr is projected on for the shares, and not for the counts.", "The d shell of Sr is wide enough to take in part of the neighbours' states, so its weight at the Fermi level can be too high.", "These states are calculated without spin–orbit coupling, which would split Pt 5d."], "structure": {"cell": {"a": 6.684, "c": 15.896}, "sites": [["Sr", "6c", 0, 0, 0.2881], ["Pt", "18h", 0.1354, 0.8646, 0.1141], ["Si", "3a", 0, 0, 0], ["As", "3b", 0, 0, 0.5]], "relaxed_in": "r²SCAN", "starting_structure": "a calculated one from the Alexandria database"}, "values": {"filled_shells": {"Pt 5d": {"electrons_per_atom": 9.1, "centre_eV": -3.33, "lower_mark_eV": -5.5, "upper_mark_eV": -1.6}, "Si 3p": {"electrons_per_atom": 2.9, "centre_eV": -4.54, "lower_mark_eV": -7.5, "upper_mark_eV": -1.3}, "As 4s": {"electrons_per_atom": 1.5, "centre_eV": -13.02, "lower_mark_eV": -13.5, "upper_mark_eV": -7.3}, "As 4p": {"electrons_per_atom": 3.8, "centre_eV": -5.1, "lower_mark_eV": -7.7, "upper_mark_eV": -1.3}}, "states_at_the_fermi_level_per_eV_per_atom": 0.34, "mean_states_per_eV_per_atom_in_ranges_from_the_fermi_level": {"−1.5 to 0 eV": 0.39, "−0.3 to 0 eV": 0.28, "0 to 0.3 eV": 0.34, "0 to 1.5 eV": 0.36}, "shares_at_the_fermi_level_percent": {"Pt 5d": 45, "Sr 4d": 12, "Si 3p": 10, "As 4p": 4, "As 4s": 2, "the rest": 27}, "states_at_the_fermi_level_per_eV_per_atom_of_its_element": {"Sr 4d": 0.21, "Pt 5d": 0.26, "Si 3p": 0.33, "As 4s": 0.068, "As 4p": 0.15}}, "ground_state": {"method": "r²SCAN", "program": "our DFT code", "energy_above_hull_meV_per_atom": 84, "magnetic_order": "none"}, "notes_on_the_results": {"notes": ["Within 1.5 eV of the Fermi level the density of states, per eV and atom and averaged over about 0.1 eV, is highest (1.07) at the lower end of that range. Within 1.5 eV of the Fermi level it is lowest (0.23) at −0.90 eV."]}, "run_times": {"this_property": ["Our DFT code, r²SCAN single point with density of states, 2 runs (10 atoms, 7×7×7 k-mesh, 12×12×12 k-mesh for the density of states): 20 to 21 s each on 16 vCPUs (AMD EPYC).", "Of these, the runs added for the analysis of the shells (methods run: r²SCAN) used 5.3 vCPU-minutes.", "Of these, the runs added for the analysis of the Fermi level (methods run: r²SCAN) used 5.6 vCPU-minutes.", "A calculation may also rest on runs that weren't added for it."]}}